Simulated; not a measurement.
{"formula": "Rb3Ag2RhCl9", "space_group": "P-3m1", "property": "orbital make-up of the electronic states", "method": {"name": "r²SCAN+rVV10, with Löwdin's projections of the states", "program": "our DFT code", "known_error": "In our tests on 61 crystals, our DFT code and VASP agreed within 0.05 eV on a centre and 1 point on a share nine times in ten, but another choice of orbitals often changes a share by 10 to 60% of itself, and typically moves a centre by 0.1 eV, or by 0.3 for an early metal's d and 0.7 for a metal's p."}, "notes": ["Our DFT code projects the states on free atoms' orbitals, made orthogonal by Löwdin's method, and our own script averages over energy, so counts and shares are approximate.", "A shell's centre is the mean energy of the middle 80% of its filled states, over all its element's atoms, and its marks are the means around their 10% and 90% points. Its count includes its share of the bonds, so a formally empty shell has one too.", "Energies are from the Fermi level, and states are counted down to −12 eV, or −17 for Rb 4p and Cl 3p. A shell may have gaps between its marks, so its centre is a mean and needn't be a level. Weight in a distant band can pull a mark far out, and the centre too.", "Densities of states are of both spins, and are converged to about 5%, except beside narrow peaks and in dips. Those at the Fermi level are averaged over about 0.1 eV, so beside a steep edge they take in its tail.", "The empty d shell of Rb isn't projected on, though those of Ca, Sr and Ba are. So the other atoms' figures take in part of that weight, and can read up to about a fifth higher than they would beside one of those three.", "The rest of the states lies in shells that aren't named, such as most elements' outer s, or in no orbital, as between the atoms. Most metals' empty p shells aren't projected on, so their neighbours' counts and shares take in part of that weight.", "These states are calculated without spin–orbit coupling, which would split Rb 4p.", "The remaining notes are on the crystal's structure and ground state.", "Without a U, r²SCAN+rVV10 can turn an insulating oxide or halide with moments into a metal.", "r²SCAN+rVV10 can give a metal moments that are too large, or that the real one lacks, and can choose the wrong order."], "structure": {"cell": {"a": 7.085, "c": 8.687}, "sites": [["Rb", "1a", 0, 0, 0], ["Rb", "2d", "1/3", "2/3", 0.3297], ["Ag", "2d", "1/3", "2/3", 0.8298], ["Rh", "1b", 0, 0, 0.5], ["Cl", "3e", 0.5, 0, 0], ["Cl", "6i", 0.1576, 0.8424, 0.6565]], "relaxed_in": "r²SCAN+rVV10", "starting_structure": "a calculated one from the Alexandria database"}, "values": {"filled_shells": {"Rb 4p": {"electrons_per_atom": 6.0, "centre_eV": -9.56, "lower_mark_eV": -9.6, "upper_mark_eV": -9.5}, "Ag 4d": {"electrons_per_atom": 9.6, "centre_eV": -3.2, "lower_mark_eV": -4.8, "upper_mark_eV": -1.4}, "Rh 4d": {"electrons_per_atom": 7.6, "centre_eV": -1.93, "lower_mark_eV": -4.8, "upper_mark_eV": -0.3}, "Cl 3p": {"electrons_per_atom": 5.5, "centre_eV": -2.59, "lower_mark_eV": -4.8, "upper_mark_eV": -1.1}}, "states_at_the_fermi_level_per_eV_per_atom": 0.19, "mean_states_per_eV_per_atom_in_ranges_from_the_fermi_level": {"−1.5 to 0 eV": 0.76, "−0.3 to 0 eV": 0.41, "0 to 0.3 eV": 0.22, "0 to 1.5 eV": 0.06}, "shares_at_the_fermi_level_percent": {"Cl 3p": 58, "Ag 4d": 34, "Rh 4d": 5, "the rest": 3}, "states_at_the_fermi_level_per_eV_per_atom_of_its_element": {"Ag 4d": 0.49, "Rh 4d": 0.14, "Cl 3p": 0.18}}, "ground_state": {"method": "r²SCAN+rVV10", "program": "our DFT code", "energy_above_hull_meV_per_atom": 19, "magnetic_order": "antiferromagnetic"}, "notes_on_the_results": {"notes": ["Within 1.5 eV of the Fermi level the density of states, per eV and atom and averaged over about 0.1 eV, is highest (2.01) at −1.45 eV. It stays above half of that from −2.28 to −1.23 eV, which reaches beyond those 1.5 eV. Unaveraged, it is under 0.002, as in a gap or a very light band, from about +0.20 to +1.25 eV.", "The remaining notes are on the crystal's structure and ground state.", "The ground state's Fermi level lies about 0.2 eV below a gap of about 1.1 eV, with 2 holes between them for every 30 atoms."]}, "run_times": {"this_property": ["Our DFT code, r²SCAN+rVV10 single point with density of states (30 atoms, 108 k-points, 484-point k-mesh for the density of states, spin-polarised): 3.1 min on 16 vCPUs (Intel Xeon)."]}}